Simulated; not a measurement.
{"formula": "Cs2KIrO6", "space_group": "Fm-3m", "property": "phonon spectrum", "method": {"name": "harmonic phonons by finite displacements in r²SCAN", "program": "The DFT code for the forces and phonopy 4.13 for the interpolation, with our own scripts for the force constants and sums", "known_error": "In our tests of r²SCAN on insulators without moments, the highest optical frequency at Γ, without any longitudinal shift, was typically 1.3% from the measured one (91 crystals) and the entropy at 298 K 1.2% (62), with nine in ten within about 6 and 4%, but one soft polar mode was 30% too low."}, "notes": ["The force constants are from frozen waves at 3 distinct wavevectors, on a superlattice that is at least 12 Å across.", "The LO–TO splitting is from Born charges and ε∞ found by perturbation theory with r²SCAN.", "The sums over the modes are given whether or not the crystal survives to each temperature, and leave out anharmonicity and thermal expansion.", "An instability between the calculated wavevectors could be missed, as could a weak one to a uniform strain.", "The Debye temperature is that of a Debye spectrum with the same mean frequency, and can lie far from the usual one, which rests on the sound waves.", "The dispersion's lines are in the reciprocal axes of the conventional cell, and run from Γ up to the wave that doubles the primitive cell. A point with * is interpolated, which is least sure for the lowest branches, and can make a real mode imaginary. At ζ = 0 the longitudinal modes have their shift for that direction.", "The values leave out spin–orbit coupling."], "caution": "The crystal's structure or ground state is in some doubt; see the notes after the results.", "structure": {"cell": {"a": 8.987}, "sites": [["Cs", "8c", 0.25, 0.25, 0.25], ["K", "4a", 0, 0, 0], ["Ir", "4b", 0.5, 0.5, 0.5], ["O", "24e", 0.2953, 0, 0]], "relaxed_in": "r²SCAN", "starting_structure": "a calculated one from the Alexandria database"}, "values": {"has_imaginary_modes": false, "highest_frequency_cm-1": 790, "optical_frequencies_at_gamma_cm-1": [67, 67, 67, 76, 76, 76, 91, 91, 91, 158, 158, 158, 193, 193, 193, 365, 365, 365, 452, 452, 452, 622, 622, 698, 698, 698, 790], "frequencies_at_zone_boundary_cm-1": {"L": [50, 50, 58, 58, 61, 68, 81, 81, 90, 96, 104, 104, 153, 153, 164, 193, 211, 211, 368, 368, 399, 450, 450, 458, 628, 628, 693, 693, 750, 787], "X": [55, 55, 55, 55, 55, 64, 64, 76, 79, 96, 110, 110, 155, 158, 158, 206, 206, 214, 372, 372, 406, 449, 449, 459, 622, 665, 696, 696, 714, 787]}, "dispersion_cm-1": {"(ζ, 0, 0)": {"ζ = 0": [0, 0, 0, 67, 67, 67, 76, 76, 90, 91, 91, 91, 158, 158, 178, 193, 193, 193, 365, 365, 399, 452, 452, 452, 622, 622, 698, 698, 742, 790], "ζ = 1/2*": [32, 32, 59, 61, 63, 63, 71, 71, 93, 97, 101, 101, 159, 159, 159, 200, 200, 204, 368, 368, 402, 450, 450, 455, 622, 638, 697, 697, 734, 789], "ζ = 1": [55, 55, 55, 55, 55, 64, 64, 76, 79, 96, 110, 110, 155, 158, 158, 206, 206, 214, 372, 372, 406, 449, 449, 459, 622, 665, 696, 696, 714, 787]}, "(ζ, ζ, 0)": {"ζ = 0": [0, 0, 0, 67, 67, 67, 76, 76, 90, 91, 91, 91, 158, 158, 178, 193, 193, 193, 365, 365, 399, 452, 452, 452, 622, 622, 698, 698, 742, 790], "ζ = 1/2*": [44, 48, 58, 60, 65, 66, 71, 79, 89, 99, 103, 104, 152, 159, 160, 199, 205, 212, 368, 377, 393, 451, 454, 454, 628, 632, 693, 701, 738, 787], "ζ = 1": [55, 55, 55, 55, 55, 64, 64, 76, 79, 96, 110, 110, 155, 158, 158, 206, 206, 214, 372, 372, 406, 449, 449, 459, 622, 665, 696, 696, 714, 787]}, "(ζ, ζ, ζ)": {"ζ = 0": [0, 0, 0, 67, 67, 67, 76, 76, 90, 91, 91, 91, 158, 158, 178, 193, 193, 193, 365, 365, 399, 452, 452, 452, 622, 622, 698, 698, 742, 790], "ζ = 1/4*": [33, 33, 52, 64, 64, 64, 78, 78, 86, 94, 98, 98, 156, 156, 172, 193, 203, 203, 367, 367, 399, 451, 451, 455, 625, 625, 695, 695, 746, 789], "ζ = 1/2": [50, 50, 58, 58, 61, 68, 81, 81, 90, 96, 104, 104, 153, 153, 164, 193, 211, 211, 368, 368, 399, 450, 450, 458, 628, 628, 693, 693, 750, 787]}}, "density_of_states": {"bin_width_cm-1": 40, "percent_of_modes": [2, 25, 14, 8, 4, 8, 0, 0, 0, 10, 0, 10, 0, 0, 0, 5, 1, 7, 3, 3]}, "mean_frequency_cm-1": 288, "mean_frequency_by_element_cm-1": {"Cs": 62, "K": 152, "Ir": 199, "O": 401}, "debye_temperature_of_the_mean_frequency_K": 553, "widest_gap_cm-1": 163, "branch_groups": [{"branches": 12, "range_cm-1": [0, 110], "kinetic_energy_percent": {"Cs": 50, "O": 32, "Ir": 16}}, {"branches": 3, "range_cm-1": [152, 178], "kinetic_energy_percent": {"K": 92}}, {"branches": 3, "range_cm-1": [193, 214], "kinetic_energy_percent": {"O": 100}}, {"branches": 3, "range_cm-1": [365, 406], "kinetic_energy_percent": {"O": 77, "Ir": 23}}, {"branches": 3, "range_cm-1": [449, 459], "kinetic_energy_percent": {"O": 100}}, {"branches": 2, "range_cm-1": [622, 665], "kinetic_energy_percent": {"O": 100}}, {"branches": 3, "range_cm-1": [693, 750], "kinetic_energy_percent": {"O": 91}}, {"branches": 1, "range_cm-1": [786, 790], "kinetic_energy_percent": {"O": 100}}], "zero_point_energy_meV_per_atom": 53.6, "vibrational_free_energy_meV_per_atom": {"50 K": 53, "100 K": 48, "200 K": 30, "298 K": 4, "600 K": -116, "1000 K": -331}, "vibrational_entropy_J_per_K_mol_atoms": {"50 K": 4.9, "100 K": 12.0, "200 K": 22.3, "298 K": 29.8, "600 K": 45.3, "1000 K": 57.5}, "isochoric_heat_capacity_J_per_K_mol_atoms": {"50 K": 7.8, "100 K": 12.5, "200 K": 17.4, "298 K": 20.3, "600 K": 23.4, "1000 K": 24.4}, "isochoric_specific_heat_at_298_K_J_per_g_K": 0.341, "mean_on_site_force_constant_N_per_m": {"Cs": 33, "K": 56, "Ir": 922, "O": 205}, "rms_displacement_along_one_axis_at_298_K_Å": {"Cs": 0.131, "K": 0.11, "Ir": 0.087, "O": 0.134}, "rms_displacement_along_one_axis_at_0_K_Å": {"Cs": 0.047, "K": 0.055, "Ir": 0.031, "O": 0.069}}, "ground_state": {"method": "r²SCAN", "program": "dft", "energy_above_hull_meV_per_atom": 49, "magnetic_order": "none"}, "notes_on_the_results": {"notes": ["The optical frequencies at Γ are without the shift of the longitudinal modes, which takes none above the highest.", "The zone's boundary is listed only where a wave doubles the cell. The softest mode there has 69% of its kinetic energy on Cs and 22% on Ir, and moves the atoms mostly across the wavevector. Cs moves furthest.", "The remaining notes are on the crystal's structure and ground state.", "Another structure of this formula, one from our own calculations in space group Cm, lies 35 meV per atom below the crystal.", "In our tests on compounds of Rh, Ir, Pd, Pt or Au with oxygen or a halogen, so narrow a gap in r²SCAN was typically 45 to 65% narrower than HSE06's, which may itself be too wide."]}, "run_times": {"this_property": ["r²SCAN single point (10 atoms, 8×8×8 k-mesh): 6 s on 4 vCPUs (AMD EPYC).", "r²SCAN single point, 12 runs: from 18 s (10 atoms, 8×8×8 k-mesh) to 2.2 min (20 atoms, 256 k-points) on 16 vCPUs, summing to 11 min.", "r²SCAN DFPT permittivity and Born charges with their ground state (10 atoms, 6×6×6 k-mesh, further k-points of its own for the field's response): 10 s on 16 vCPUs (Intel Xeon).", "phonopy, phonon spectrum and thermal properties from given force constants (10 atoms): 2 s on 4 vCPUs (AMD EPYC).", "phonopy, phonon density of states from given force constants (10 atoms): 2 s on 4 vCPUs (AMD EPYC).", "phonopy, phonon dispersion from given force constants (10 atoms): 2 s on 4 vCPUs (AMD EPYC).", "Together these used 3.0 vCPU-hours."]}}